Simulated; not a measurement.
{"material": "amorphous B₀.₉Ca₀.₁O₁.₄₅ on GaSb", "family": "amorphous insulators on silicon, germanium and other cubic channels", "design": {"channel": "GaSb", "host": "B", "guest": "Ca", "share": 0.1, "nitrogen": 0}, "what": "one periodic stack of amorphous B₀.₉Ca₀.₁O₁.₄₅ and GaSb(001), with two interfaces", "formula": "Ca8Ga48B72O128Sb40", "method": "A stack is periodic, with two abrupt interfaces on GaSb(001), and has no native oxide, interlayer, hydrogen or fixed charge. Both of the channel's faces end in Ga. The insulator has just enough extra anions to take the electrons of the faces' cut bonds. The insulator was melted and quenched between the faces by the learned potential PET-MAD, with every mass set to 25 u, under restraints that keep the channel whole, its back bonds free of anions, the anions apart and the film unpolarised. Then r²SCAN relaxed it for up to about eight steps at one k-point, with the channel's inner planes held, and lined up the two sides by the potentials at their atoms. The insulator's edges are medians over 6 cells of the glass alone, which PET-MAD quenched and r²SCAN relaxed. They are from PBE0 with 1/ε∞ of exact exchange, in one snapshot of PET-MAD's zero-point and 300 K vibrations. The channel's edges are HSE06's at r²SCAN's lattice, with the valence edge raised as spin–orbit coupling raises r²SCAN's. The code is our DFT code, but for the channel's lattice and spin–orbit shift and the glass's ε∞, which are VASP's.", "check_against_measurements": {"summary": "This method failed its check, against internal photoemission from one group on 12 channels and photoemission from seven groups on silicon. Between channels, a change in the insulator's conduction edge over the channel's valence edge was 0.68 eV off (root mean square), where 0.5 was allowed and predicting no change gives 0.70. A change of insulator was 0.69 eV off for electrons, against 0.64, and 0.87 for holes, against 0.92. Without silica, both were about twice as far off as predicting no change. Against internal photoemission, the conduction edges of insulators other than silica lay 0.5 eV too low on silicon, on average, and 0.5 eV too high on germanium. Barriers for holes were 0.7 eV too high on average, and Al₂O₃'s and HfO₂'s on silicon 0.9 to 2.3 eV too high. Nine of the alloy channels weren't compared, SiGe among them. The channel's gap, which the barrier for electrons subtracts, is unchecked, as are the density, the permittivity and the bonds.", "properties": {}}, "caveats": ["The potential feels no long-range field, and it sets where the ions near the interface end up, and so the interface's dipole. Melting eight pairs again in r²SCAN moved their mean barriers by up to 0.7 eV, and the standard errors leave that out.", "A stack has a gap if r²SCAN gives it over 0.3 eV at its one k-point. The others are averaged in, and the mean is unsound if they are the majority.", "By our own rule, a cell is partly crystallised if its cations' strongest Bragg peak is over half a perfect crystal's. Glassy ones have 0.15 to 0.4 of it, and some lie between.", "The hybrid's gaps of these glasses can miss those of real films by about 2 eV either way. Silica's is 9.9 eV against a measured 8.9 (Afanas'ev and Stesmans, 2000)."], "this_stack": {"electron_barrier_ev": 2.871, "hole_barrier_ev": 6.085, "r2scan_gap_at_one_k_point_ev": 1.097}, "mean_of_all_stacks": {"electron_barrier_ev": 3.424, "hole_barrier_ev": 5.532, "percent_with_a_gap": 90.0}, "partly_crystallised": false, "strongest_bragg_peak_of_the_cations": 0.135, "mean_atom_of_the_channel_faces": {"bonds_to_insulator_anions": 2.062, "bonds_to_insulator_cations": 0.0, "bonds_along_the_face": 0.0, "share_with_under_four_bonds": 0.062}, "largest_force_left_ev_angstrom": 1.099, "quench_ps": 14.4, "structure_from_learned_potential": {"lattice_angstrom": [[12.272, 0.0, 0.0], [0.0, 12.272, 0.0], [0.0, 0.0, 36.514]], "sites_fractional": [["Ga", 0.9835, 0.9805, 0.4198], ["Ga", 0.3129, 0.2151, 0.437], ["Ga", 0.9859, 0.468, 0.4098], ["Ga", 0.2855, 0.7852, 0.4244], ["Ga", 0.4766, 0.9768, 0.4102], ["Ga", 0.6965, 0.1943, 0.4221], ["Ga", 0.5125, 0.5218, 0.4147], ["Ga", 0.7169, 0.7202, 0.4138], ["Sb", 0.14, 0.3546, 0.3804], ["Sb", 0.3633, 0.1221, 0.3745], ["Sb", 0.1266, 0.8707, 0.3803], ["Sb", 0.364, 0.6288, 0.3783], ["Sb", 0.6178, 0.3631, 0.3808], ["Sb", 0.8679, 0.1226, 0.3805], ["Sb", 0.6231, 0.8674, 0.3733], ["Sb", 0.8736, 0.6215, 0.3772], ["Ga", 0.9991, 0.2525, 0.3375], ["Ga", 0.2401, 0.9936, 0.3353], ["Ga", 0.0015, 0.749, 0.337], ["Ga", 0.2421, 0.4954, 0.3373], ["Ga", 0.4958, 0.2472, 0.336], ["Ga", 0.7496, 0.9986, 0.3358], ["Ga", 0.4932, 0.7435, 0.3351], ["Ga", 0.7468, 0.4906, 0.3374], ["Sb", 0.125, 0.125, 0.2941], ["Sb", 0.375, 0.375, 0.2941], ["Sb", 0.125, 0.625, 0.2941], ["Sb", 0.375, 0.875, 0.2941], ["Sb", 0.625, 0.125, 0.2941], ["Sb", 0.875, 0.375, 0.2941], ["Sb", 0.625, 0.625, 0.2941], ["Sb", 0.875, 0.875, 0.2941], ["Ga", 0.0, 0.0, 0.2521], ["Ga", 0.25, 0.25, 0.2521], ["Ga", 0.0, 0.5, 0.2521], ["Ga", 0.25, 0.75, 0.2521], ["Ga", 0.5, 0.0, 0.2521], ["Ga", 0.75, 0.25, 0.2521], ["Ga", 0.5, 0.5, 0.2521], ["Ga", 0.75, 0.75, 0.2521], ["Sb", 0.125, 0.375, 0.2101], ["Sb", 0.375, 0.125, 0.2101], ["Sb", 0.125, 0.875, 0.2101], ["Sb", 0.375, 0.625, 0.2101], ["Sb", 0.625, 0.375, 0.2101], ["Sb", 0.875, 0.125, 0.2101], ["Sb", 0.625, 0.875, 0.2101], ["Sb", 0.875, 0.625, 0.2101], ["Ga", 0.0, 0.25, 0.168], ["Ga", 0.25, 0.0, 0.168], ["Ga", 0.0, 0.75, 0.168], ["Ga", 0.25, 0.5, 0.168], ["Ga", 0.5, 0.25, 0.168], ["Ga", 0.75, 0.0, 0.168], ["Ga", 0.5, 0.75, 0.168], ["Ga", 0.75, 0.5, 0.168], ["Sb", 0.125, 0.125, 0.126], ["Sb", 0.375, 0.375, 0.126], ["Sb", 0.125, 0.625, 0.126], ["Sb", 0.375, 0.875, 0.126], ["Sb", 0.625, 0.125, 0.126], ["Sb", 0.875, 0.375, 0.126], ["Sb", 0.625, 0.625, 0.126], ["Sb", 0.875, 0.875, 0.126], ["Ga", 0.0003, 1.0, 0.084], ["Ga", 0.2463, 0.2538, 0.0837], ["Ga", 0.0035, 0.5003, 0.083], ["Ga", 0.2546, 0.7454, 0.0816], ["Ga", 0.5065, 0.9903, 0.0847], ["Ga", 0.7518, 0.2479, 0.0834], ["Ga", 0.5018, 0.4971, 0.0842], ["Ga", 0.748, 0.7511, 0.0809], ["Sb", 0.133, 0.3847, 0.0403], ["Sb", 0.387, 0.1283, 0.0486], ["Sb", 0.1378, 0.8896, 0.0423], ["Sb", 0.3763, 0.6084, 0.0399], ["Sb", 0.6243, 0.3737, 0.0429], ["Sb", 0.8756, 0.1214, 0.0422], ["Sb", 0.6147, 0.8675, 0.0366], ["Sb", 0.8854, 0.6313, 0.0391], ["Ga", 0.985, 0.2718, 0.0027], ["Ga", 0.2606, 0.0343, 0.0019], ["Ga", 0.0247, 0.7633, 0.9996], ["Ga", 0.2622, 0.4983, 0.985], ["Ga", 0.5203, 0.2225, 0.0015], ["Ga", 0.7163, 0.0277, 0.0015], ["Ga", 0.4786, 0.7389, 0.9922], ["Ga", 0.7618, 0.4891, 0.0029], ["Ca", 0.8991, 0.1977, 0.8495], ["B", 0.613, 0.6428, 0.863], ["Ca", 0.5565, 0.466, 0.745], ["B", 0.6126, 0.1919, 0.7511], ["B", 0.9647, 0.8984, 0.6458], ["B", 0.316, 0.5945, 0.7925], ["O", 0.86, 0.3666, 0.9878], ["B", 0.5673, 0.8113, 0.7541], ["O", 0.811, 0.6979, 0.7933], ["O", 0.2945, 0.9742, 0.9572], ["O", 0.9531, 0.9916, 0.7947], ["O", 0.8096, 0.9168, 0.8985], ["O", 0.2926, 0.1332, 0.6841], ["O", 0.0369, 0.0578, 0.4604], ["O", 0.9151, 0.1772, 0.5272], ["O", 0.1126, 0.7575, 0.6107], ["O", 0.6889, 0.7312, 0.6125], ["O", 0.6887, 0.622, 0.8357], ["O", 0.2012, 0.4621, 0.7066], ["O", 0.5806, 0.0732, 0.4354], ["B", 0.486, 0.8539, 0.5743], ["B", 0.9091, 0.9091, 0.5161], ["O", 0.8177, 0.9138, 0.4952], ["B", 0.3809, 0.7256, 0.7453], ["B", 0.7178, 0.5425, 0.6885], ["O", 0.4235, 0.2269, 0.9632], ["O", 0.6507, 0.8474, 0.7308], ["B", 0.5268, 0.6906, 0.5426], ["B", 0.9749, 0.3766, 0.6685], ["O", 0.9104, 0.023, 0.733], ["Ca", 0.8147, 0.7384, 0.7064], ["B", 0.6088, 0.0939, 0.4711], ["O", 0.9885, 0.8349, 0.5085], ["B", 0.8034, 0.3015, 0.9631], ["O", 0.6895, 0.5238, 0.9612], ["B", 0.4477, 0.0725, 0.7502], ["Ca", 0.6364, 0.5868, 0.4876], ["B", 0.6114, 0.7513, 0.9248], ["O", 0.9361, 0.3696, 0.8819], ["B", 0.8423, 0.1396, 0.9274], ["O", 0.4825, 0.764, 0.7358], ["B", 0.6405, 0.0565, 0.8506], ["B", 0.2373, 0.494, 0.8434], ["B", 0.9465, 0.9388, 0.8278], ["O", 0.2488, 0.465, 0.8777], ["O", 0.0575, 0.2641, 0.9569], ["B", 0.0059, 0.7672, 0.6001], ["B", 0.0309, 0.7568, 0.5321], ["O", 0.2015, 0.1357, 0.7427], ["O", 0.6422, 0.2886, 0.8735], ["B", 0.6421, 0.8936, 0.81], ["B", 0.8826, 0.4669, 0.4815], ["B", 0.1228, 0.2518, 0.6563], ["O", 0.6047, 0.0931, 0.8837], ["B", 0.1555, 0.214, 0.9629], ["B", 0.2157, 0.3596, 0.4858], ["O", 0.0945, 0.2214, 0.8549], ["B", 0.5827, 0.3035, 0.585], ["O", 0.6254, 0.611, 0.4257], ["O", 0.1441, 0.6748, 0.977], ["O", 0.8095, 0.1353, 0.6118], ["O", 0.9507, 0.8281, 0.8292], ["O", 0.1156, 0.6962, 0.5202], ["B", 0.3269, 0.0341, 0.486], ["B", 0.1558, 0.1896, 0.8302], ["O", 0.5789, 0.4055, 0.572], ["O", 0.5786, 0.2907, 0.7487], ["O", 0.9385, 0.0029, 0.8582], ["O", 0.5445, 0.7248, 0.5096], ["O", 0.9194, 0.9913, 0.542], ["B", 0.29, 0.1608, 0.6472], ["O", 0.8814, 0.247, 0.7906], ["B", 0.6803, 0.1821, 0.8785], ["O", 0.692, 0.1692, 0.4741], ["O", 0.6949, 0.434, 0.6814], ["O", 0.4737, 0.4915, 0.4634], ["O", 0.217, 0.7582, 0.6641], ["O", 0.3554, 0.8787, 0.6812], ["O", 0.7047, 0.5879, 0.721], ["O", 0.7789, 0.4765, 0.4865], ["O", 0.5714, 0.8279, 0.7903], ["B", 0.5594, 0.9715, 0.6138], ["O", 0.5257, 0.7109, 0.9444], ["O", 0.387, 0.8867, 0.4347], ["B", 0.1012, 0.4354, 0.7209], ["O", 0.473, 0.7463, 0.5708], ["O", 0.1668, 0.4385, 0.8185], ["B", 0.2693, 0.1366, 0.7715], ["B", 0.6198, 0.8729, 0.6951], ["O", 0.9035, 0.8994, 0.6824], ["O", 0.4939, 0.4016, 0.8575], ["O", 0.3099, 0.6146, 0.9519], ["O", 0.7163, 0.3346, 0.9447], ["O", 0.4896, 0.4999, 0.8003], ["O", 0.9781, 0.7429, 0.5647], ["O", 0.2193, 0.1497, 0.8062], ["O", 0.9296, 0.8036, 0.6247], ["Ca", 0.4128, 0.5277, 0.9107], ["B", 0.4947, 0.976, 0.5186], ["O", 0.5338, 0.9216, 0.548], ["O", 0.877, 0.8834, 0.4333], ["O", 0.6277, 0.1352, 0.9885], ["O", 0.3503, 0.4055, 0.9577], ["O", 0.3737, 0.1267, 0.6261], ["O", 0.7116, 0.2794, 0.6443], ["O", 0.1959, 0.2671, 0.466], ["O", 0.0238, 0.6305, 0.9272], ["B", 0.7878, 0.6638, 0.8291], ["B", 0.1535, 0.6742, 0.4849], ["O", 0.0844, 0.0814, 0.5215], ["O", 0.7759, 0.4809, 0.9032], ["O", 0.8692, 0.3843, 0.6578], ["B", 0.116, 0.0439, 0.4871], ["O", 0.5992, 0.9666, 0.833], ["O", 0.3876, 0.9722, 0.5101], ["O", 0.2416, 0.2533, 0.9412], ["B", 0.8038, 0.2073, 0.7733], ["O", 0.6766, 0.8317, 0.9392], ["O", 0.2113, 0.7433, 0.465], ["O", 0.6849, 0.8227, 0.6697], ["O", 0.3974, 0.3379, 0.4357], ["O", 0.378, 0.1309, 0.7726], ["O", 0.6358, 0.716, 0.8897], ["O", 0.5751, 0.0435, 0.5027], ["O", 0.2926, 0.5826, 0.8283], ["B", 0.8659, 0.0714, 0.6374], ["O", 0.6624, 0.9253, 0.6161], ["O", 0.567, 0.5842, 0.5523], ["B", 0.2918, 0.4963, 0.7261], ["B", 0.5758, 0.3712, 0.882], ["O", 0.9686, 0.8007, 0.9545], ["O", 0.1284, 0.4917, 0.9556], ["O", 0.9305, 0.4036, 0.4514], ["O", 0.9647, 0.5103, 0.5043], ["B", 0.7018, 0.6272, 0.6262], ["B", 0.6856, 0.444, 0.9341], ["B", 0.7515, 0.9117, 0.9321], ["O", 0.4024, 0.9852, 0.7322], ["O", 0.0088, 0.4249, 0.7004], ["B", 0.6004, 0.5137, 0.5781], ["B", 0.2882, 0.8672, 0.955], ["B", 0.8172, 0.807, 0.7882], ["O", 0.9353, 0.9966, 0.625], ["O", 0.8654, 0.6743, 0.8559], ["B", 0.4308, 0.934, 0.7006], ["O", 0.8503, 0.2, 0.9587], ["O", 0.0447, 0.3221, 0.6453], ["B", 0.9156, 0.9538, 0.7615], ["O", 0.326, 0.7921, 0.9828], ["O", 0.2043, 0.219, 0.6332], ["O", 0.8505, 0.0853, 0.6749], ["O", 0.092, 0.4214, 0.7585], ["O", 0.7722, 0.99, 0.9565], ["B", 0.1672, 0.4586, 0.7823], ["B", 0.0967, 0.5953, 0.9528], ["O", 0.6798, 0.2411, 0.582], ["O", 0.3112, 0.414, 0.4889], ["B", 0.2574, 0.7111, 0.9587], ["O", 0.4717, 0.9047, 0.6078], ["Ca", 0.1173, 0.3665, 0.9064], ["O", 0.4894, 0.2566, 0.598], ["O", 0.7531, 0.7617, 0.4608], ["O", 0.5543, 0.0944, 0.7481], ["O", 0.557, 0.0824, 0.6128], ["O", 0.2968, 0.7345, 0.7215], ["O", 0.1627, 0.1407, 0.9899], ["B", 0.7361, 0.2177, 0.6144], ["B", 0.4721, 0.1549, 0.6125], ["B", 0.3958, 0.4125, 0.4633], ["O", 0.8779, 0.8463, 0.7587], ["B", 0.2892, 0.7926, 0.6891], ["O", 0.7531, 0.8812, 0.8067], ["B", 0.6798, 0.8257, 0.6314], ["O", 0.9255, 0.0687, 0.917], ["B", 0.8881, 0.0014, 0.6965], ["B", 0.3426, 0.2942, 0.955], ["O", 0.6625, 0.5382, 0.6086], ["O", 0.7186, 0.1295, 0.8389], ["B", 0.7602, 0.3657, 0.6616], ["O", 0.3929, 0.5063, 0.7192], ["O", 0.5852, 0.4376, 0.9126], ["B", 0.2058, 0.1582, 0.7059], ["O", 0.0797, 0.8936, 0.6554], ["O", 0.5157, 0.5904, 0.8593], ["B", 0.8171, 0.8506, 0.4624], ["O", 0.1182, 0.2121, 0.6918], ["B", 0.9743, 0.0868, 0.5313], ["B", 0.138, 0.8068, 0.6435], ["O", 0.7546, 0.6113, 0.6593], ["Ca", 0.0088, 0.2512, 0.4803], ["O", 0.3744, 0.1191, 0.4693], ["O", 0.2557, 0.522, 0.7673], ["B", 0.0713, 0.4969, 0.495], ["O", 0.1277, 0.5686, 0.473], ["O", 0.2177, 0.0085, 0.4805], ["O", 0.7807, 0.1768, 0.899], ["O", 0.1207, 0.3981, 0.5032], ["B", 0.856, 0.4254, 0.8926], ["B", 0.9925, 0.7396, 0.9252], ["O", 0.7271, 0.1637, 0.7549], ["O", 0.236, 0.7959, 0.9318], ["B", 0.9357, 0.7599, 0.8595], ["Ca", 0.7485, 0.101, 0.5379], ["B", 0.8912, 0.9899, 0.893], ["B", 0.5014, 0.4956, 0.8356], ["O", 0.9887, 0.784, 0.8905], ["O", 0.3669, 0.6818, 0.7791], ["O", 0.5358, 0.9375, 0.6858]]}, "structure_after_r2scan": {"lattice_angstrom": [[12.272, 0.0, 0.0], [0.0, 12.272, 0.0], [0.0, 0.0, 36.514]], "sites_fractional": [["Ga", 0.9961, 0.9841, 0.4185], ["Ga", 0.3328, 0.2108, 0.4384], ["Ga", 0.9755, 0.4654, 0.4061], ["Ga", 0.2953, 0.7927, 0.4261], ["Ga", 0.4871, 0.9788, 0.4081], ["Ga", 0.7054, 0.2, 0.4195], ["Ga", 0.5236, 0.5252, 0.415], ["Ga", 0.7239, 0.726, 0.4153], ["Sb", 0.1381, 0.358, 0.3804], ["Sb", 0.3687, 0.1231, 0.3747], ["Sb", 0.1346, 0.8693, 0.3807], ["Sb", 0.3696, 0.6306, 0.3807], ["Sb", 0.6229, 0.3661, 0.3802], ["Sb", 0.8748, 0.1239, 0.3802], ["Sb", 0.629, 0.8663, 0.3725], ["Sb", 0.8746, 0.6271, 0.3766], ["Ga", 0.0011, 0.2544, 0.3365], ["Ga", 0.2424, 0.9958, 0.3354], ["Ga", 0.0058, 0.7523, 0.3365], ["Ga", 0.2456, 0.4996, 0.3377], ["Ga", 0.4983, 0.2499, 0.3358], ["Ga", 0.7526, 0.0006, 0.3354], ["Ga", 0.4939, 0.7437, 0.3351], ["Ga", 0.7495, 0.4939, 0.3366], ["Sb", 0.125, 0.125, 0.2941], ["Sb", 0.375, 0.375, 0.2941], ["Sb", 0.125, 0.625, 0.2941], ["Sb", 0.375, 0.875, 0.2941], ["Sb", 0.625, 0.125, 0.2941], ["Sb", 0.875, 0.375, 0.2941], ["Sb", 0.625, 0.625, 0.2941], ["Sb", 0.875, 0.875, 0.2941], ["Ga", 0.0, 0.0, 0.2521], ["Ga", 0.25, 0.25, 0.2521], ["Ga", 0.0, 0.5, 0.2521], ["Ga", 0.25, 0.75, 0.2521], ["Ga", 0.5, 0.0, 0.2521], ["Ga", 0.75, 0.25, 0.2521], ["Ga", 0.5, 0.5, 0.2521], ["Ga", 0.75, 0.75, 0.2521], ["Sb", 0.125, 0.375, 0.2101], ["Sb", 0.375, 0.125, 0.2101], ["Sb", 0.125, 0.875, 0.2101], ["Sb", 0.375, 0.625, 0.2101], ["Sb", 0.625, 0.375, 0.2101], ["Sb", 0.875, 0.125, 0.2101], ["Sb", 0.625, 0.875, 0.2101], ["Sb", 0.875, 0.625, 0.2101], ["Ga", 0.0, 0.25, 0.168], ["Ga", 0.25, 0.0, 0.168], ["Ga", 0.0, 0.75, 0.168], ["Ga", 0.25, 0.5, 0.168], ["Ga", 0.5, 0.25, 0.168], ["Ga", 0.75, 0.0, 0.168], ["Ga", 0.5, 0.75, 0.168], ["Ga", 0.75, 0.5, 0.168], ["Sb", 0.125, 0.125, 0.126], ["Sb", 0.375, 0.375, 0.126], ["Sb", 0.125, 0.625, 0.126], ["Sb", 0.375, 0.875, 0.126], ["Sb", 0.625, 0.125, 0.126], ["Sb", 0.875, 0.375, 0.126], ["Sb", 0.625, 0.625, 0.126], ["Sb", 0.875, 0.875, 0.126], ["Ga", 0.9983, 0.002, 0.0848], ["Ga", 0.2454, 0.2545, 0.0845], ["Ga", 0.001, 0.5031, 0.0834], ["Ga", 0.2515, 0.7492, 0.0829], ["Ga", 0.5044, 0.9937, 0.0848], ["Ga", 0.7507, 0.249, 0.084], ["Ga", 0.5026, 0.4974, 0.0851], ["Ga", 0.7481, 0.7513, 0.0814], ["Sb", 0.1289, 0.3836, 0.0409], ["Sb", 0.3837, 0.1306, 0.0479], ["Sb", 0.1351, 0.8932, 0.0428], ["Sb", 0.376, 0.6135, 0.0423], ["Sb", 0.6228, 0.3731, 0.0427], ["Sb", 0.8767, 0.1248, 0.0416], ["Sb", 0.6167, 0.8726, 0.0365], ["Sb", 0.8824, 0.6319, 0.0383], ["Ga", 0.9818, 0.2745, 0.0018], ["Ga", 0.2537, 0.0365, 0.0026], ["Ga", 0.0165, 0.7694, 0.0014], ["Ga", 0.2577, 0.5017, 0.9915], ["Ga", 0.5164, 0.2266, 0.0017], ["Ga", 0.7139, 0.0385, 0.0029], ["Ga", 0.4738, 0.7497, 0.9965], ["Ga", 0.76, 0.488, 0.0032], ["Ca", 0.9167, 0.2028, 0.8586], ["B", 0.6109, 0.6512, 0.868], ["Ca", 0.5645, 0.4775, 0.7476], ["B", 0.6246, 0.2103, 0.7534], ["B", 0.9785, 0.8862, 0.6487], ["B", 0.3595, 0.5924, 0.8008], ["O", 0.8572, 0.3674, 0.9854], ["B", 0.5697, 0.7992, 0.7553], ["O", 0.8085, 0.693, 0.798], ["O", 0.2881, 0.979, 0.9571], ["O", 0.9722, 0.9818, 0.796], ["O", 0.8108, 0.9181, 0.8971], ["O", 0.3358, 0.1744, 0.7007], ["O", 0.0584, 0.0609, 0.4582], ["O", 0.936, 0.186, 0.5189], ["O", 0.1251, 0.759, 0.6096], ["O", 0.7177, 0.7361, 0.6144], ["O", 0.6819, 0.6205, 0.8403], ["O", 0.2146, 0.4529, 0.7148], ["O", 0.5924, 0.0774, 0.4326], ["B", 0.5121, 0.8666, 0.5765], ["B", 0.9208, 0.9214, 0.5156], ["O", 0.8294, 0.9292, 0.4946], ["B", 0.3788, 0.7207, 0.747], ["B", 0.7344, 0.5424, 0.6895], ["O", 0.4276, 0.2356, 0.9611], ["O", 0.6511, 0.8389, 0.7319], ["B", 0.5453, 0.6959, 0.5475], ["B", 0.9985, 0.3805, 0.6744], ["O", 0.9209, 0.0135, 0.7352], ["Ca", 0.8199, 0.7393, 0.7109], ["B", 0.6205, 0.0944, 0.4683], ["O", 0.9959, 0.8427, 0.5091], ["B", 0.7985, 0.2994, 0.9621], ["O", 0.6826, 0.5234, 0.9617], ["B", 0.4717, 0.0784, 0.7527], ["Ca", 0.6407, 0.5886, 0.4885], ["B", 0.6096, 0.7644, 0.9281], ["O", 0.9436, 0.3803, 0.8856], ["B", 0.8184, 0.1168, 0.9323], ["O", 0.4866, 0.7465, 0.7384], ["B", 0.6524, 0.0749, 0.8352], ["B", 0.2513, 0.5037, 0.85], ["B", 0.9556, 0.9344, 0.8291], ["O", 0.2663, 0.4719, 0.8842], ["O", 0.0553, 0.2678, 0.956], ["B", 0.0164, 0.7665, 0.6006], ["B", 0.0393, 0.766, 0.5326], ["O", 0.2395, 0.1844, 0.758], ["O", 0.6308, 0.2847, 0.8758], ["B", 0.648, 0.8974, 0.8055], ["B", 0.8879, 0.4753, 0.478], ["B", 0.1568, 0.2637, 0.6679], ["O", 0.6099, 0.096, 0.869], ["B", 0.1547, 0.2212, 0.9636], ["B", 0.2237, 0.3618, 0.4814], ["O", 0.114, 0.2263, 0.8611], ["B", 0.6233, 0.3085, 0.588], ["O", 0.6331, 0.6168, 0.4279], ["O", 0.1398, 0.6833, 0.9797], ["O", 0.8475, 0.1364, 0.6135], ["O", 0.9377, 0.8222, 0.8301], ["O", 0.1255, 0.7067, 0.522], ["B", 0.3477, 0.031, 0.4857], ["B", 0.1908, 0.2043, 0.8403], ["O", 0.6223, 0.4075, 0.5724], ["O", 0.5779, 0.3061, 0.7545], ["O", 0.9528, 0.9971, 0.8594], ["O", 0.555, 0.727, 0.514], ["O", 0.9343, 0.006, 0.5404], ["B", 0.3356, 0.1926, 0.663], ["O", 0.8819, 0.2401, 0.8012], ["B", 0.6652, 0.1829, 0.8846], ["O", 0.7015, 0.1724, 0.472], ["O", 0.7199, 0.4341, 0.6813], ["O", 0.4839, 0.4938, 0.464], ["O", 0.2438, 0.7592, 0.6601], ["O", 0.3558, 0.8931, 0.686], ["O", 0.7109, 0.5863, 0.7217], ["O", 0.7895, 0.4862, 0.4905], ["O", 0.5795, 0.8175, 0.7914], ["B", 0.5862, 0.9839, 0.6173], ["O", 0.5263, 0.7224, 0.9478], ["O", 0.3979, 0.8944, 0.4351], ["B", 0.1129, 0.4352, 0.7292], ["O", 0.5038, 0.7574, 0.5769], ["O", 0.1757, 0.4492, 0.8266], ["B", 0.3124, 0.1606, 0.7848], ["B", 0.6253, 0.8688, 0.6963], ["O", 0.914, 0.8917, 0.6847], ["O", 0.528, 0.4187, 0.8482], ["O", 0.3058, 0.6199, 0.9568], ["O", 0.7115, 0.3359, 0.9434], ["O", 0.467, 0.5416, 0.8028], ["O", 0.9845, 0.7523, 0.5653], ["O", 0.2736, 0.1787, 0.8208], ["O", 0.9428, 0.7922, 0.6277], ["Ca", 0.4191, 0.5404, 0.9206], ["B", 0.5148, 0.9741, 0.5174], ["O", 0.5554, 0.9285, 0.5485], ["O", 0.8886, 0.8902, 0.4335], ["O", 0.6218, 0.1381, 0.9869], ["O", 0.3521, 0.4133, 0.9638], ["O", 0.4233, 0.1592, 0.6441], ["O", 0.7485, 0.2822, 0.6441], ["O", 0.2122, 0.2617, 0.4657], ["O", 0.0231, 0.6351, 0.9296], ["B", 0.7827, 0.6603, 0.8332], ["B", 0.1717, 0.691, 0.4873], ["O", 0.1037, 0.0835, 0.5197], ["O", 0.7777, 0.4867, 0.904], ["O", 0.8982, 0.3961, 0.6596], ["B", 0.1367, 0.0478, 0.4853], ["O", 0.6029, 0.9926, 0.8155], ["O", 0.4074, 0.9668, 0.5098], ["O", 0.2419, 0.2662, 0.9435], ["B", 0.7892, 0.1925, 0.7935], ["O", 0.671, 0.8528, 0.9398], ["O", 0.2275, 0.767, 0.4697], ["O", 0.6955, 0.8238, 0.6715], ["O", 0.4167, 0.3336, 0.4377], ["O", 0.4138, 0.1243, 0.7817], ["O", 0.6384, 0.7243, 0.8937], ["O", 0.5939, 0.0378, 0.4996], ["O", 0.3059, 0.5901, 0.8345], ["B", 0.8951, 0.0667, 0.6389], ["O", 0.6857, 0.9295, 0.6181], ["O", 0.5805, 0.5867, 0.5569], ["B", 0.3047, 0.487, 0.7351], ["B", 0.5832, 0.3819, 0.8794], ["O", 0.9642, 0.8068, 0.955], ["O", 0.1263, 0.4991, 0.9595], ["O", 0.9193, 0.4029, 0.4484], ["O", 0.9788, 0.5336, 0.4918], ["B", 0.7283, 0.6324, 0.628], ["B", 0.6828, 0.4459, 0.9346], ["B", 0.7466, 0.9261, 0.9286], ["O", 0.4236, 0.9877, 0.737], ["O", 0.0222, 0.4263, 0.7077], ["B", 0.6288, 0.5172, 0.5798], ["B", 0.2832, 0.872, 0.9559], ["B", 0.8303, 0.8034, 0.7955], ["O", 0.9559, 0.9841, 0.6271], ["O", 0.8574, 0.6729, 0.8608], ["B", 0.4399, 0.9393, 0.704], ["O", 0.8391, 0.1961, 0.9594], ["O", 0.0727, 0.322, 0.6543], ["B", 0.9267, 0.9452, 0.7638], ["O", 0.3221, 0.8005, 0.9848], ["O", 0.246, 0.2386, 0.6469], ["O", 0.8782, 0.0816, 0.6764], ["O", 0.0988, 0.4333, 0.7668], ["O", 0.7614, 0.0188, 0.9494], ["B", 0.1823, 0.4594, 0.7896], ["B", 0.095, 0.6024, 0.9562], ["O", 0.7141, 0.2388, 0.5827], ["O", 0.3172, 0.4183, 0.4866], ["B", 0.2533, 0.7169, 0.9621], ["O", 0.4953, 0.9258, 0.6086], ["Ca", 0.1226, 0.3826, 0.9104], ["O", 0.5337, 0.2729, 0.607], ["O", 0.7576, 0.7763, 0.4617], ["O", 0.5689, 0.1139, 0.7422], ["O", 0.5902, 0.0938, 0.6213], ["O", 0.3019, 0.7376, 0.7209], ["O", 0.1605, 0.1474, 0.9903], ["B", 0.7733, 0.2174, 0.6147], ["B", 0.5141, 0.1752, 0.6239], ["B", 0.4076, 0.4132, 0.4632], ["O", 0.8835, 0.8396, 0.763], ["B", 0.3005, 0.7971, 0.6889], ["O", 0.7567, 0.879, 0.8102], ["B", 0.7015, 0.8298, 0.6332], ["O", 0.9189, 0.0735, 0.9153], ["B", 0.904, 0.9951, 0.6985], ["B", 0.3442, 0.3034, 0.9571], ["O", 0.6908, 0.5434, 0.6103], ["O", 0.7435, 0.1329, 0.8245], ["B", 0.7907, 0.3702, 0.6618], ["O", 0.4022, 0.509, 0.7241], ["O", 0.5859, 0.4453, 0.9102], ["B", 0.2435, 0.1938, 0.7207], ["O", 0.0919, 0.8777, 0.6598], ["O", 0.5093, 0.6054, 0.8643], ["B", 0.8258, 0.8621, 0.4622], ["O", 0.1507, 0.2286, 0.7039], ["B", 0.9938, 0.097, 0.5269], ["B", 0.1543, 0.8014, 0.643], ["O", 0.7748, 0.6161, 0.6623], ["Ca", 0.0212, 0.2531, 0.4685], ["O", 0.3969, 0.119, 0.4714], ["O", 0.2806, 0.4962, 0.7745], ["B", 0.086, 0.5115, 0.487], ["O", 0.1575, 0.5865, 0.4737], ["O", 0.2382, 0.0103, 0.4797], ["O", 0.7624, 0.1657, 0.9009], ["O", 0.1224, 0.4051, 0.4922], ["B", 0.8621, 0.4361, 0.8949], ["B", 0.9913, 0.7435, 0.9268], ["O", 0.7327, 0.1899, 0.7614], ["O", 0.2328, 0.7975, 0.9335], ["B", 0.9288, 0.7573, 0.8622], ["Ca", 0.7693, 0.1106, 0.5286], ["B", 0.8963, 0.99, 0.8926], ["B", 0.5018, 0.5215, 0.838], ["O", 0.9891, 0.7842, 0.891], ["O", 0.3483, 0.6865, 0.7805], ["O", 0.5414, 0.9324, 0.687]]}, "definitions": "The barrier for holes is the channel's valence edge less the insulator's, and that for electrons is the insulator's conduction edge less the channel's. By our own rule, the glass's valence edge passes over one filled level for every 20 anions, which in oxides usually puts it 0.2 to 0.7 eV under the highest, and with nitrogen can put it further. Its conduction edge passes over up to as many empty levels that are spread over fewer than ten atoms.", "run_times": ["r²SCAN and HSE06 on the channel's crystal in our DFT code (8 atoms): 64 s on 16 vCPUs (AMD EPYC).", "melt, quench and vibrations of the glass with PET-MAD, 6 runs (130 atoms): 1,151 to 3,018 s each on 4 vCPUs (AMD EPYC, Intel Xeon).", "r²SCAN relaxation of the glass in our DFT code, 6 runs (130 atoms): 598 to 2,719 s each on 16 vCPUs (AMD EPYC, Intel Xeon).", "levels of the glass in our DFT code, once with HSE06 and twice with dielectric-dependent PBE0, 6 runs (130 atoms): 242 to 724 s each on 16 vCPUs (AMD EPYC, Intel Xeon).", "melt and quench of the insulator on the channel with PET-MAD, 10 runs (296 atoms): 656 to 1,922 s each on 16 vCPUs (AMD EPYC, Intel Xeon).", "r²SCAN relaxation of the stack in our DFT code, 10 runs (296 atoms): 327 to 1,690 s each on 16 vCPUs (AMD EPYC, Intel Xeon)."]}